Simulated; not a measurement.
{"formula": "LaYPd5Si2", "space_group": "P4/mmm", "property": "Bader charges", "method": {"name": "r²SCAN, with Bader's analysis of the density", "program": "our DFT code", "known_error": "In our tests on over 100 crystals, our DFT code's and VASP's mean charges of an element differed by 0.01 e in the median, and by about 0.3 e at most, in perchlorates, where our DFT code's match a calculation with all the electrons."}, "notes": ["Sites are numbered by element in the order of the structure's list, and are given only where an element's atoms differ by 0.05 e or more.", "A Bader charge is not an oxidation state: in a salt it's usually smaller, and in an alloy it also counts how the atoms share the space.", "Our own script averages the atoms' charges, and gives any maximum of the density on a bond between two like atoms of a non-metal or metalloid to those atoms.", "Electrons between the atoms, as in an electride, count as an atom's unless the density has a maximum there."], "values": {"mean_charges_e": {"La": 1.48, "Y": 1.84, "Pd": -0.72, "Si": 0.13}, "charges_of_unlike_sites_e": {"Pd1": -0.56, "Pd2": -0.76}, "mean_basin_volumes_Å3": {"La": 18.4, "Y": 15.0, "Pd": 19.3, "Si": 15.1}}, "structure": {"cell": {"a": 4.205, "c": 9.039}, "sites": [["La", "1a", 0, 0, 0], ["Y", "1b", 0, 0, 0.5], ["Pd", "1c", 0.5, 0.5, 0], ["Pd", "4i", 0, 0.5, 0.2382], ["Si", "2h", 0.5, 0.5, 0.371]], "relaxed_in": "r²SCAN", "starting_structure": "a calculated one from the Alexandria database"}, "ground_state": {"method": "r²SCAN", "program": "our DFT code", "energy_above_hull_meV_per_atom": 37, "magnetic_order": "none"}, "run_times": {"this_property": ["Our DFT code, r²SCAN single point with Bader charges (9 atoms, 576 k-points): 28 s on 4 vCPUs (AMD EPYC)."]}}